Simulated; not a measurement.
{"formula": "Cs2AgSbI6", "space_group": "Fm-3m", "property": "orbital make-up of the electronic states", "method": {"name": "r²SCAN+rVV10, with Löwdin's projections of the states", "program": "our DFT code", "known_error": "In our tests on 61 crystals, our DFT code and VASP agreed within 0.05 eV on a centre and 1 point on a share nine times in ten, but another choice of orbitals often changes a share by 10 to 60% of itself, and typically moves a centre by 0.1 eV, or by 0.3 for an early metal's d and 0.7 for a metal's p."}, "notes": ["Our DFT code projects the states on free atoms' orbitals, made orthogonal by Löwdin's method, and our own script averages over energy, so counts and shares are approximate.", "A shell's centre is the mean energy of the middle 80% of its filled states, over all its element's atoms, and its marks are the means around their 10% and 90% points. Its count includes its share of the bonds, so a formally empty shell has one too.", "Energies are from the valence-band top, and states are counted down to −12 eV, or −17 for Cs 5p, Sb 5s, Sb 5p and I 5p. A shell may have gaps between its marks, so its centre is a mean and needn't be a level. Weight in a distant band can pull a mark far out, and the centre too.", "The shares of the highest filled and the lowest empty state are means over any states that are degenerate with them. Those within 0.3 eV can differ, since a flatter band nearby can outweigh that state.", "The rest of the states lies in shells that aren't named, such as most elements' outer s, or in no orbital, as between the atoms. At the lowest empty state it is so large that the named shells are a poor description. Most metals' empty p shells aren't projected on, so their neighbours' counts and shares take in part of that weight.", "The empty d shell of Cs isn't projected on, so the other atoms' shares take in part of that weight.", "These states are calculated without spin–orbit coupling, which would split Cs 5p, I 5p and Sb 5p.", "The remaining notes are on the crystal's structure and ground state.", "r²SCAN+rVV10 puts Cu's and Ag's filled d levels too high, so such a compound's gap is typically 1 to 2 eV too narrow, and can close."], "structure": {"cell": {"a": 11.904}, "sites": [["Cs", "8c", 0.25, 0.25, 0.25], ["Ag", "4a", 0, 0, 0], ["Sb", "4b", 0.5, 0.5, 0.5], ["I", "24e", 0.2481, 0, 0]], "relaxed_in": "r²SCAN+rVV10", "starting_structure": "a calculated one from the Materials Project"}, "values": {"filled_shells": {"Cs 5p": {"electrons_per_atom": 6.0, "centre_eV": -8.39, "lower_mark_eV": -8.4, "upper_mark_eV": -8.3}, "Ag 4d": {"electrons_per_atom": 9.8, "centre_eV": -3.81, "lower_mark_eV": -4.6, "upper_mark_eV": -2.1}, "Sb 5s": {"electrons_per_atom": 2.0, "centre_eV": -8.82, "lower_mark_eV": -13.2, "upper_mark_eV": -1.6}, "Sb 5p": {"electrons_per_atom": 2.5, "centre_eV": null, "lower_mark_eV": null, "upper_mark_eV": -1.9}, "I 5p": {"electrons_per_atom": 5.4, "centre_eV": -2.22, "lower_mark_eV": -4.4, "upper_mark_eV": -1.2}}, "shares_within_0.3_eV_of_the_valence_band_top_percent": {"I 5p": 70, "Sb 5s": 13, "Ag 4d": 12, "Sb 5p": 2, "the rest": 2}, "shares_within_0.3_eV_of_the_conduction_band_bottom_percent": {"Sb 5p": 50, "I 5p": 11, "the rest": 38}, "shares_of_the_highest_filled_state_percent": {"I 5p": 71, "Ag 4d": 14, "Sb 5s": 13, "the rest": 2}, "shares_of_the_lowest_empty_state_percent": {"Sb 5p": 53, "I 5p": 5, "the rest": 42}}, "ground_state": {"method": "r²SCAN+rVV10", "program": "our DFT code", "energy_above_hull_meV_per_atom": 14, "magnetic_order": "none"}, "notes_on_the_results": {"notes": ["Part of Sb 5p lies far down, among the s bands, which pull its lower mark down to −11.0 eV, and can pull its centre too, which comes out at −4.62 eV, so neither is given as a value.", "The highest energy at which Cs 5p holds most of the states is −8.31 eV, and the next band begins 3.10 eV above that."]}, "run_times": {"this_property": ["Our DFT code, r²SCAN+rVV10 single point with density of states (10 atoms, 5×5×5 k-mesh, 8×8×8 k-mesh for the density of states): 27 s on 16 vCPUs (Intel Xeon)."]}}